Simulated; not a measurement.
{"formula": "MoSb2", "space_group": "Cmc2_1", "property": "band gap", "method": {"name": "HSE06, without phonons or spin–orbit coupling, but for the values that name the coupling", "program": "dft", "known_error": "In our tests HSE06 closed several narrow gaps, of up to 0.3 eV, and an optical one of 0.75 eV. A zero can also be false where the real crystal has a lower symmetry."}, "caution": "The crystal's structure or ground state is in some doubt; see the notes after the results.", "structure": {"cell": {"a": 3.425, "b": 12.872, "c": 5.937}, "sites": [["Mo", "4a", 0, 0.0981, 0], ["Sb", "4a", 0, 0.2922, 0.2146], ["Sb", "4a", 0, 0.4393, 0.8603]], "relaxed_in": "r²SCAN", "starting_structure": "a calculated one from the Open Quantum Materials Database"}, "values": {"band_gap_eV": 0.0, "band_gap_with_spin_orbit_eV": 0.0}, "ground_state": {"method": "r²SCAN", "program": "dft", "energy_above_hull_meV_per_atom": 77, "band_gap_eV": 0.0, "band_gap_with_spin_orbit_eV": 0.0, "magnetic_order": "none"}, "notes_on_the_results": {"notes": ["The bands touch, cross or nearly do, so any gap is under 0.05 eV.", "The band edges aren't followed once the gap has closed, so how far the bands overlap or have crossed is unknown.", "When HSE06 is made self-consistent with spin–orbit coupling, any gap is still under 0.05 eV.", "The remaining notes are on the crystal's structure and ground state.", "Another structure of this formula, one built by analogy in space group C2/m, lies 72 meV per atom below the crystal.", "The ground state's bands, in r²SCAN, touch or overlap only slightly, and that functional can close a real gap."]}, "run_times": {"this_property": ["HSE06 single point with band energies, 2 runs (6 atoms, 144 k-points): 37 s (bands at 6 k-points) and 49 s (bands at 11 k-points) on 16 vCPUs.", "HSE06+SOC single point with band energies (6 atoms, 144 k-points, bands at 4 k-points): 2.8 min on 16 vCPUs (AMD EPYC).", "Together these used 67 vCPU-minutes."]}}